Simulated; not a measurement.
{"formula": "CsLiAm2O4", "space_group": "Cmcm", "property": "orbital make-up of the electronic states", "method": {"name": "r²SCAN, with Löwdin's projections of the states", "program": "our DFT code", "known_error": "In our tests on 61 crystals, our DFT code and VASP agreed within 0.05 eV on a centre and 1 point on a share nine times in ten, but another choice of orbitals often changes a share by 10 to 60% of itself, and typically moves a centre by 0.1 eV, or by 0.3 for an early metal's d and 0.7 for a metal's p."}, "notes": ["Our DFT code projects the states on free atoms' orbitals, made orthogonal by Löwdin's method, and our own script averages over energy, so counts and shares are approximate.", "A shell's centre is the mean energy of the middle 80% of its filled states, over all its element's atoms, and its marks are the means around their 10% and 90% points. Its count includes its share of the bonds, so a formally empty shell has one too.", "What a shell has below the lowest energy that is counted, as in the 2s bands of N, O and F, is left out, so its count can be short.", "Energies are from the Fermi level, and states are counted down to −12 eV, or −17 for Cs 5p. A shell may have gaps between its marks, so its centre is a mean and needn't be a level. Weight in a distant band can pull a mark far out, and the centre too.", "In reality the 5f states of Am are much changed by spin–orbit coupling and by correlation, which are left out, so their figures are only a rough guide.", "Densities of states are of both spins, and are converged to about 5%, except beside narrow peaks and in dips. Those at the Fermi level are averaged over about 0.1 eV, so beside a steep edge they take in its tail.", "The empty d shell of Cs isn't projected on, though those of Ca, Sr and Ba are. So the other atoms' figures take in part of that weight, and can read up to about a fifth higher than they would beside one of those three.", "The rest of the states lies in shells that aren't named, such as most elements' outer s, or in no orbital, as between the atoms. Most metals' empty p shells aren't projected on, so their neighbours' counts and shares take in part of that weight.", "The d shell of Am is wide enough to take in part of the neighbours' states, so its weight in the filled states and at the Fermi level can be too high.", "These states are calculated without spin–orbit coupling, which would split Cs 5p.", "The remaining notes are on the crystal's structure and ground state.", "Nearly all the compounds of Am from which the hull is built are copies of like elements' compounds, so a missing competing phase is likelier than usual.", "A partly filled 5f shell has several states in r²SCAN, and a calculation can end in one that is up to 0.1 eV per atom above the lowest, with another gap and another ranking of the magnetic orders. In our tests against measurement, r²SCAN bound trivalent americium too weakly, by about 0.8 eV for each Am atom, and tetravalent by 0.4. So it can make americium divalent where it really isn't.", "The ground state's moments on americium are the spins alone, without the orbital moments that spin–orbit coupling brings. In trivalent americium, the usual kind, the orbital moment cancels the spin, so americium may really have no moment.", "r²SCAN can give a metal moments that are too large, or that the real one lacks, and can choose the wrong order."], "caution": "The crystal's structure or ground state is in some doubt; see the notes after the results.", "structure": {"cell": {"a": 3.612, "b": 12.193, "c": 11.903}, "sites": [["Cs", "4c", 0, 0.1008, 0.25], ["Li", "4c", 0, 0.821, 0.25], ["Am", "8f", 0, 0.3684, 0.0556], ["O", "4a", 0, 0, 0], ["O", "4c", 0, 0.3884, 0.25], ["O", "8f", 0, 0.241, 0.5974]], "relaxed_in": "r²SCAN", "starting_structure": "a guess, made by putting other elements into another crystal's structure, with its cell estimated from like compounds, by learned potentials and a fit to DFT's volumes"}, "values": {"filled_shells": {"Cs 5p": {"electrons_per_atom": 5.8, "centre_eV": -9.57, "lower_mark_eV": -10.3, "upper_mark_eV": -8.4}, "Am 6d": {"electrons_per_atom": 1.3, "centre_eV": -4.32, "lower_mark_eV": -6.3, "upper_mark_eV": -2.4}, "Am 5f": {"electrons_per_atom": 6.3, "centre_eV": -1.0, "lower_mark_eV": -2.8, "upper_mark_eV": -0.3}, "O 2p": {"electrons_per_atom": 4.9, "centre_eV": -3.85, "lower_mark_eV": -4.9, "upper_mark_eV": -2.8}}, "states_at_the_fermi_level_per_eV_per_atom": 0.24, "mean_states_per_eV_per_atom_in_ranges_from_the_fermi_level": {"−1.5 to 0 eV": 1.0, "−0.3 to 0 eV": 0.56, "0 to 0.3 eV": 0.4, "0 to 1.5 eV": 0.17}, "shares_at_the_fermi_level_percent": {"Am 5f": 81, "O 2p": 11, "Am 6d": 4, "the rest": 3}, "states_at_the_fermi_level_per_eV_per_atom_of_its_element": {"Am 6d": 0.041, "Am 5f": 0.77, "O 2p": 0.053}}, "ground_state": {"method": "r²SCAN", "program": "our DFT code", "energy_above_hull_meV_per_atom": 0, "magnetic_order": "ferromagnetic"}, "notes_on_the_results": {"notes": ["Within 1.5 eV of the Fermi level the density of states, per eV and atom and averaged over about 0.1 eV, is highest (1.68) at −1.00 eV. It stays above half of that from −1.38 to −0.48 eV. Unaveraged, it is under 0.002, as in a gap or a very light band, from about +0.81 to +1.66 eV.", "The remaining notes are on the crystal's structure and ground state.", "r²SCAN puts the filled 5f levels of americium too high and the empty ones too low, which can close a gap, and then makes its magnetic order unreliable. Such salts are usually insulators, so the real crystal may well have a gap.", "Spin–orbit coupling takes the ground state's density of states at the Fermi level from 0.24 to 0.29 per eV per atom."]}, "run_times": {"this_property": ["Our DFT code, r²SCAN single point with density of states (16 atoms, 300 k-points, 2,166-point k-mesh for the density of states, spin-polarised): 3.2 min on 16 vCPUs (Intel Xeon)."]}}